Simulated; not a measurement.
{"defect": "interstitial H", "place": "2.7 Å into the GaN from interface 1, the Ga face, (0001), of GaN under Al₀.₅Ga₀.₅N", "stack": "Al₀.₅Ga₀.₅N on GaN(0001)", "series": ["interstitial H in a stack of Al₀.₅Ga₀.₅N on GaN(0001), by its depth at interface 1, the Ga face, (0001), of GaN under Al₀.₅Ga₀.₅N"], "model": "The clean cell has 320 atoms and is 12.7 × 11.0 Å in the plane. It repeats 13 Å of GaN and 13 Å of Al₀.₅Ga₀.₅N, with no vacuum. The cell is a coherent (0001) superlattice of 13 Å of GaN and 13 Å of Al₀.₅Ga₀.₅N, with GaN's r²SCAN lattice constant in the plane (a = 3.184 Å). The Al₀.₅Ga₀.₅N is stretched by 1.3%. An alloy is ordered, so that each site's four neighbours have their sublattice's mean composition, and its band edges differ somewhat from a random one's. The stack has no carriers to screen its interfaces' polarisation charges, so each layer has a field, and there is no electron gas. It was built from the ideal lattices, and r²SCAN relaxed its atoms and its period.", "method": "Plane-wave PAW DFT in our DFT code, with waves that fade out about a cutoff of 510 eV and end at 561, the one k-point (¼, ¼, ¼) and 0.01 eV of Gaussian smearing. The meta-GGA r²SCAN and the screened hybrid HSE06 each relaxed all the atoms, at a fixed lattice. The learned potential PET-MAD, which knows no charge, relaxed 74 starts near this site and proposed 32 forms. Rough neutral single points, and then the relaxed states' orbitals, suggested which charges could be stable with the Fermi level between about -0.3 and 3.5 eV on HSE06's scale below. No charge past ±4 was tried, nor past ±2 in a cell that differs from the clean one only by an O atom or an added H. r²SCAN relaxed the likeliest forms, and some that were built by rule, with the charge +1, 0 or −1. In each charge that it held, it also relaxed any new form among the lowest two that another learned potential found from those forms and 32 or more distortions. That search had two rounds, whose starts and forms are counted together, repeats included. The second had more and other distortions, and handed up to twice as many forms to r²SCAN. HSE06 relaxed the lowest of them and further starts, with the charge +1, 0 or −1. Each charge's lowest state was then solved again, in every functional, with a free spin and a search for lower electronic states. A charge counts only if it stays at the defect. Its periodic images are removed by this study's own solution of Komsa and Pasquarello's model, with a Gaussian charge and a fitted dipole between layers of calculated permittivity, lined up at the far atoms. As a check, HSE06 relaxed each state again in a cell of twice the area, without that search. A layer's band edges are calculated apart, in the same functional on a k-mesh, and lined up by the potential at its inner atoms. They are the bulk material's, and lack a thin layer's confinement, though a monolayer's are those of the lone sheet. A crystal's have r²SCAN's shift from spin–orbit coupling, which nothing else has, and a glass's lie in the tails of its bands. No energy has vibrations or temperature.", "known_errors": "Against 10 measured levels of dangling bonds at Si and SiC under SiO₂, HSE06 was 0.58 eV off on average (28% of the gap). That failed our check, as it did no better between like cases than predicting no change. On Si its +1/0 levels were on average 0.31 eV too low (28%), and its 0/−1 levels 0.13 eV too high (12%). On SiC those of a C adatom over a second-layer C, which may not be the measured centre, were 2.01 eV too high (62%). Against 46 measured levels of main-group defects in bulk crystals, placed in the middle of such stacks' channels, HSE06 gave a value for 43, and was 0.13 eV off on average (7% of the gap). That missed our marks, but beat predicting no change between like cases. Against 24 measured levels of transition metals placed likewise, HSE06 was 0.18 eV off on average (13% of the gap). That passed our check. Against 7 measured valence offsets of heterojunctions, HSE06 was 0.12 eV off on average (23% of their size). That missed our marks, but beat predicting no change between like cases. HSE06's isotropic hyperfine couplings were a median of 22% from 9 measured ones. That missed our marks, but beat predicting no change between like cases. A 4×4 k-mesh moved r²SCAN's formation energies of seven defects by up to 0.03 eV (about 1%) in a stack on Si that is 12 Å wide, and a Si vacancy's by 0.18 eV (about 5%) in one of 11 Å. The search for forms had one round unless the method says two, and it can miss a lower one, above all in a glass. After one round, a harder search put some charge over 0.1 eV lower in r²SCAN in 18 of 70 random defects, by 0.55 eV on average (19% of those formation energies) and up to 1.3. After two, a third round did so in 8 of 50 others, by 0.47 eV on average (23% of those formation energies) and up to 1.0. A state with fewer than two unpaired electrons had our DFT code's light search for lower electronic states, and its standard one lowered none of 180 such states. In 139 defects, VASP's r²SCAN levels on the same structures differed by 0.02 eV on average (0.8% of the first layer's HSE06 gap).", "notes": ["In charge −1 it lies 0.3 Å into the GaN from interface 1, the Ga face, (0001), of GaN under Al₀.₅Ga₀.₅N.", "At a level outside the gap of GaN, one of the two charges would in time give its carrier to those bands. It stays at the defect here, since this thin cell's gap is wider or its own atoms hold it."], "conventions": "Edges, levels and orbitals count from each functional's own valence edge of GaN, where that layer comes nearest to the defect. A formation energy has the Fermi level there, and exchanges atoms with H₂ molecules. Atoms keep their numbers in the clean stack. The near atoms' places count from the defect's centre, with z across the layers. Each is at its periodic image nearest that, so a bond may cross the cell's edge. An IAO charge is an atom's charge in our DFT code's intrinsic atomic orbitals. A distortion includes any shift of whole layers against each other, which so small a cell can exaggerate.", "band_edges_eV": {"HSE06": {"GaN": {"valence": 0.0, "conduction": 3.21}, "Al₀.₅Ga₀.₅N": {"valence": -0.41, "conduction": 3.74}}, "HISS": {"GaN": {"valence": 0.0, "conduction": 4.06}, "Al₀.₅Ga₀.₅N": {"valence": -0.45, "conduction": 4.61}}, "TASK": {"GaN": {"valence": 0.0, "conduction": 3.11}, "Al₀.₅Ga₀.₅N": {"valence": -0.43, "conduction": 3.74}}, "r²SCAN": {"GaN": {"valence": 0.0, "conduction": 2.36}, "Al₀.₅Ga₀.₅N": {"valence": -0.4, "conduction": 2.96}}, "G₀W₀ from HSE06, in the bulk crystal, on HSE06's scale, with no like correction to the defect's levels": {"known_error": "G₀W₀'s edges aren't shown to be better than the hybrids'. It has no vertex terms or vibrations, its gap of Si is 1.41 eV, or 26% over the 1.12 measured at room temperature, and a start from r²SCAN made seven crystals' gaps 6 to 15% narrower.", "GaN": {"valence": -0.8, "conduction": 3.11}, "Al₀.₅Ga₀.₅N": {"valence": -1.27, "conduction": 3.72}}}, "lowest held charges as the Fermi level rises through the gap of GaN": {"HSE06": ["+1", "−1"], "HISS": ["+1", "−1"], "TASK": ["+1", "−1"], "r²SCAN": ["+1", "−1"]}, "charge_transition_levels": [{"charges": "+1/0", "eV": {"HSE06": 3.72, "HISS": 4.29, "TASK": 3.39, "r²SCAN": 3.02}, "against GaN": {"over the conduction edge": ["HSE06", "HISS", "TASK", "r²SCAN"]}, "in_HSE06": {"both_charges_can_be_the_lowest": false, "mass_weighted_distortion_angstrom_root_u": 7.0, "note": "The two charges differ in their bonds, so the distortion and any relaxation energy include that rebonding, which may have a barrier.", "from the edges of GaN, eV": {"over_valence": 3.72, "under_conduction": -0.51}, "from the edges of Al₀.₅Ga₀.₅N, eV": {"over_valence": 4.13, "under_conduction": 0.02}, "at the fixed atoms of charge 0": {"vertical_level_eV": 0.04, "relaxation_energy_eV": 3.67}, "eV in a cell of twice the area": 3.7}}, {"charges": "+1/−1", "eV": {"HSE06": 2.85, "HISS": 3.35, "TASK": 2.43, "r²SCAN": 2.24}, "against GaN": {"in the gap": ["HSE06", "HISS", "TASK", "r²SCAN"]}, "in_HSE06": {"both_charges_can_be_the_lowest": true, "mass_weighted_distortion_angstrom_root_u": 7.6, "note": "The two charges differ in their bonds, so the distortion and any relaxation energy include that rebonding, which may have a barrier.", "from the edges of GaN, eV": {"over_valence": 2.85, "under_conduction": 0.36}, "from the edges of Al₀.₅Ga₀.₅N, eV": {"over_valence": 3.26, "under_conduction": 0.89}, "eV in a cell of twice the area": 2.84}}, {"charges": "0/−1", "eV": {"HSE06": 1.99, "HISS": 2.41, "TASK": 1.47, "r²SCAN": 1.47}, "against GaN": {"in the gap": ["HSE06", "HISS", "TASK", "r²SCAN"]}, "in_HSE06": {"both_charges_can_be_the_lowest": false, "mass_weighted_distortion_angstrom_root_u": 3.4, "note": "The two charges differ in their bonds, so the distortion and any relaxation energy include that rebonding, which may have a barrier.", "from the edges of GaN, eV": {"over_valence": 1.99, "under_conduction": 1.22}, "from the edges of Al₀.₅Ga₀.₅N, eV": {"over_valence": 2.4, "under_conduction": 1.75}, "at the fixed atoms of charge 0": {"vertical_level_eV": 3.1, "relaxation_energy_eV": 1.11}, "at the fixed atoms of charge −1": {"vertical_level_eV": 1.07, "relaxation_energy_eV": 0.92}, "eV in a cell of twice the area": 1.99}}], "U = E(q+1) + E(q−1) − 2E(q), in eV, by q": {"0": {"HSE06": -1.73, "HISS": -1.88, "TASK": -1.92, "r²SCAN": -1.55}}, "charge_states": [{"charge": "+1", "formation_energy_eV": {"HSE06": -0.7, "HISS": -1.15, "r²SCAN": -0.09}, "in_HSE06": {"net_spin_moment_mu_B": 0, "atoms": [{"atom": "H321", "bonds_angstrom": {"N139": 1.005}, "iao_charge": 0.24}, {"atom": "Ga123", "bonds_angstrom": {"N103": 1.878, "N99": 1.879, "N112": 1.882}, "bond_angles_degrees": [119.7, 119.7, 120.4], "iao_charge": 0.86, "iao_charge_in_the_clean_stack": 0.85}, {"atom": "N139", "bonds_angstrom": {"H321": 1.005, "Ga151": 1.954, "Ga147": 1.954, "Ga160": 1.956}, "bond_angles_degrees": [100.4, 104.5, 104.6, 114.6, 115.2, 115.2], "iao_charge": -0.79, "iao_charge_in_the_clean_stack": -0.85}], "new_bonds_angstrom": {"N139–H321": 1.0}, "broken_bonds_angstrom": {"Ga123–N139": 2.96}, "largest_move_of_a_host_atom_angstrom": {"within 5 Å": 0.74, "beyond": 0.04}, "included_correction_for_periodic_images_eV": 0.08, "near_atoms_angstrom": {"H321": [1.53, -0.95, 0.31], "Ga116": [-1.6, -0.91, -0.9], "Ga127": [-0.01, 1.84, -0.9], "N132": [-1.59, -0.92, 1.05], "N143": [0.0, 1.83, 1.06], "N139": [1.58, -0.92, 1.31], "N108": [-1.59, 0.92, -1.54], "N112": [-0.03, -1.86, -1.59], "N99": [1.59, 0.96, -1.6], "Ga123": [1.6, -0.91, -1.64], "Ga156": [-1.6, 0.92, 1.71], "Ga147": [1.59, 0.98, 1.75], "Ga160": [-0.07, -1.88, 1.78], "Ga120": [-3.19, 1.84, -0.9], "Ga117": [0.0, -3.68, -0.9], "Ga119": [3.19, 1.84, -0.9], "N133": [0.0, -3.67, 1.05], "N103": [3.22, -1.86, -1.6], "Ga151": [3.23, -1.87, 1.75]}}, "change of HSE06's formation energy in a cell of twice the area, eV": 0.02, "higher_forms_without_the_electronic_search": {"HSE06": [{"eV_higher": 0.21, "net_spin_moment_mu_B": 0, "new_bonds_angstrom": {"N132–H321": 1.03}}], "r²SCAN": [{"eV_higher": 0.06, "net_spin_moment_mu_B": 0, "new_bonds_angstrom": {"Ga160–H321": 1.93, "N176–H321": 1.01}, "broken_bonds_angstrom": {"Ga160–N176": 2.94}}, {"eV_higher": 0.2, "net_spin_moment_mu_B": 0, "new_bonds_angstrom": {"N132–H321": 1.03}}, {"eV_higher": 0.24, "net_spin_moment_mu_B": 0, "new_bonds_angstrom": {"N139–H321": 1.03}}, {"eV_higher": 0.31, "net_spin_moment_mu_B": 0, "new_bonds_angstrom": {"N112–H321": 1.02}}]}}, {"charge": "0", "formation_energy_eV": {"HSE06": 3.02, "HISS": 3.14, "r²SCAN": 2.93}, "in_HSE06": {"net_spin_moment_mu_B": 1, "atoms": [{"atom": "H321", "bonds_angstrom": {}, "iao_charge": 0.05}], "largest_move_of_a_host_atom_angstrom": {"within 5 Å": 0.03, "beyond": 0.01}, "hirshfeld_spins": {"H321": 0.36, "N132": 0.07, "N139": 0.06, "N143": 0.06}, "hyperfine_couplings_MHz": [{"atom": "H321", "isotope": "H-1", "isotropic": 1199.1, "principal_values": [1198.4, 1198.5, 1200.5]}, {"atom": "Ga127", "isotope": "Ga-69", "isotropic": -78.5, "principal_values": [-82.4, -82.1, -71.0]}, {"atom": "Ga123", "isotope": "Ga-69", "isotropic": -78.3, "principal_values": [-82.1, -81.8, -70.8]}, {"atom": "N132", "isotope": "N-14", "isotropic": 16.8, "principal_values": [13.4, 13.5, 23.6]}], "localised_orbitals": [{"eV": 0.23, "spin": "up", "filling": 1.0, "share_on_the_near_atoms": 0.75, "largest_shares": {"H321": 0.33, "N132": 0.08, "N139": 0.08, "N143": 0.08}}, {"eV": 2.95, "spin": "down", "filling": 0.0, "share_on_the_near_atoms": 0.8, "largest_shares": {"H321": 0.44}}], "included_correction_for_periodic_images_eV": 0.0, "near_atoms_angstrom": {"H321": [0.0, 0.0, 0.0], "Ga127": [0.0, 1.83, -0.91], "Ga123": [1.58, -0.92, -0.91], "Ga116": [-1.58, -0.91, -0.91], "N132": [-1.61, -0.93, 1.07], "N139": [1.61, -0.93, 1.08], "N143": [0.0, 1.86, 1.08], "N99": [1.61, 0.93, -1.56], "N108": [-1.61, 0.93, -1.56], "N112": [0.0, -1.86, -1.56], "Ga147": [1.6, 0.92, 1.69], "Ga160": [0.0, -1.84, 1.7], "Ga156": [-1.6, 0.92, 1.7], "Ga120": [-3.19, 1.84, -0.91], "Ga117": [0.0, -3.68, -0.91], "Ga119": [3.19, 1.84, -0.91], "N133": [0.0, -3.68, 1.05]}}, "change of HSE06's formation energy in a cell of twice the area, eV": 0.0}, {"charge": "−1", "formation_energy_eV": {"HSE06": 5.01, "HISS": 5.54, "r²SCAN": 4.4}, "in_HSE06": {"net_spin_moment_mu_B": 0, "atoms": [{"atom": "H321", "bonds_angstrom": {"Ga160": 1.83, "Ga156": 1.832, "Ga147": 1.839}, "bond_angles_degrees": [108.3, 108.3, 108.3], "iao_charge": -0.25}], "new_bonds_angstrom": {"Ga147–H321": 1.84, "Ga156–H321": 1.83, "Ga160–H321": 1.83}, "largest_move_of_a_host_atom_angstrom": {"within 5 Å": 0.13, "beyond": 0.03}, "localised_orbitals": [{"eV": 1.39, "spin": "both", "filling": 1.0, "share_on_the_near_atoms": 0.83, "largest_shares": {"H321": 0.36, "N132": 0.07, "N139": 0.07, "N143": 0.07}}], "included_correction_for_periodic_images_eV": 0.1, "near_atoms_angstrom": {"Ga123": [1.6, -0.92, -0.93], "Ga116": [-1.6, -0.92, -0.93], "Ga127": [0.0, 1.86, -0.92], "N132": [-1.66, -0.96, 0.98], "N139": [1.66, -0.96, 0.99], "N143": [0.0, 1.92, 0.99], "H321": [0.0, 0.0, 2.37], "N112": [0.0, -1.83, -1.56], "N99": [1.59, 0.92, -1.56], "N108": [-1.59, 0.92, -1.56], "Ga147": [1.49, 0.86, 1.72], "Ga160": [0.0, -1.71, 1.73], "Ga156": [-1.49, 0.86, 1.73], "Ga117": [0.0, -3.65, -0.88], "Ga120": [-3.17, 1.83, -0.88], "Ga119": [3.17, 1.83, -0.88], "N133": [0.0, -3.63, 1.07]}}, "change of HSE06's formation energy in a cell of twice the area, eV": 0.0, "higher_forms_without_the_electronic_search": {"r²SCAN": [{"eV_higher": 0.03, "net_spin_moment_mu_B": 0, "new_bonds_angstrom": {"Ga117–H321": 1.83, "Ga123–H321": 1.82, "Ga126–H321": 1.82}}]}}], "agreement_of_the_functionals": {"formation_energies_of_one_sign": "3 of 3"}, "run_times": ["r²SCAN relaxation in our DFT code, 20 runs (320 to 321 atoms): 85 to 904 s each on 16 vCPUs (AMD EPYC, Intel Xeon, Intel Xeon 6975P-C).", "search of the defect's forms with the learned potential PET-MAD, 2 runs (321 atoms): 348 to 357 s each on 16 vCPUs (Intel Xeon).", "r²SCAN single point with a search for lower states in our DFT code, 4 runs (320 to 321 atoms): 108 to 298 s each on 32 vCPUs (AMD EPYC, AMD EPYC 9755, Intel Xeon).", "r²SCAN rough single points on the proposed forms in our DFT code, 8 runs (321 atoms): 156 to 352 s each on 16 vCPUs (AMD EPYC, Intel Xeon).", "r²SCAN relaxation in our DFT code, 6 runs (321 atoms): 88 to 921 s each on 32 vCPUs (AMD EPYC, AMD EPYC 9755, Intel Xeon).", "relaxations with a learned potential, and not DFT, 6 runs (321 atoms): 6 to 16 s each on one shared H100.", "HSE06 relaxation in our DFT code, 5 runs (320 to 321 atoms): 214 to 645 s each on 32 vCPUs (AMD EPYC, Intel Xeon).", "HSE06 single point with a search for lower states in our DFT code (320 atoms): 49 s on one H200.", "HSE06 single point with a search for lower states in our DFT code, 6 runs (321 atoms): 50 to 59 s each on one H100.", "HISS single point with a search for lower states in our DFT code, 3 runs (321 atoms): 64 to 80 s each on one H100.", "HISS single point with a search for lower states in our DFT code (320 atoms): 75 s on one H200.", "TASK single point with a search for lower states in our DFT code, 3 runs (321 atoms): 17 to 21 s each on one H100.", "TASK single point with a search for lower states in our DFT code (320 atoms): 121 s on 32 vCPUs (AMD EPYC).", "HSE06 relaxation in our DFT code (640 atoms): 41 s on one H200.", "HSE06 relaxation in our DFT code, 3 runs (641 atoms): 42 to 76 s each on one H100."]}